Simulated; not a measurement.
{"formula": "Ba5B4TeO14", "space_group": "P4/mnc", "property": "point defect", "of": {"defect": "B vacancy"}, "method": {"name": "r²SCAN supercell at one k-point, searched from several starting structures in PBEsol, corrected for its size, and set against HSE06's band edges", "program": "VASP 6.6.1, with our DFT code for the band edges and the permittivity, and pydefect 0.10.1 for the correction"}, "notes": ["Only the nearest neighbours are listed, so longer bonds may be left out.", "The remaining notes are on the crystal's structure and ground state.", "The gap in r²SCAN is typically 20 to 30% too narrow, by our tests."], "caution": "Some of these results are doubtful; see the notes after them.", "values": {"stable_charges": null, "transition_levels": null, "formation_energy_with_fermi_level_at_valence_band_top_eV": null, "formation_energy_with_fermi_level_in_mid_gap_eV": null}, "structure": {"cell": {"a": 7.951, "c": 10.875}, "sites": [["Ba", "2a", 0, 0, 0], ["Ba", "8g", 0.1645, 0.6645, 0.25], ["B", "8h", 0.1494, 0.3721, 0], ["Te", "2b", 0, 0, 0.5], ["O", "4e", 0, 0, 0.3263], ["O", "8h", 0.2525, 0.5219, 0], ["O", "16i", 0.103, 0.3069, 0.1098]], "relaxed_in": "r²SCAN", "starting_structure": "a guess, made by putting other elements into another crystal's structure, and relaxing or resizing it with learned potentials"}, "ground_state": {"method": "r²SCAN", "program": "our DFT code", "energy_above_hull_meV_per_atom": 0, "magnetic_order": "none"}, "notes_on_the_results": {"notes": ["Charges from +3 to −3 were calculated, in a supercell of 96 atoms whose images lie 11.2 Å apart. There, at one mean-value k-point, away from Γ, VASP relaxed 35 defect structures with PBEsol, and then, with r²SCAN, the best at each charge that the defect held. A relaxation stops, often at its first step in the second functional, once it is predicted to gain under 4 meV more in the first or 8 meV in the second, and that gain is counted. One that runs out of steps may have up to 50 meV left. The size correction (after Kumagai and Oba) uses a static permittivity taken as 11.3 to 13.9 by axis. In our DFT code's perturbation theory with r²SCAN a polar vibration is too near zero in frequency to fix the permittivity, and that vibration is taken as real and very soft.", "The band edges are HSE06's, by our DFT code, 4.7 eV apart. Aligned by the mean electrostatic potential, HSE06's valence-band top lies 0.83 eV below r²SCAN's, and its conduction-band bottom 0.38 eV above r²SCAN's, whose gap is 3.45 eV with the supercell's settings. These values leave out spin–orbit coupling, which hardly changes the ground state's gap. Unless it is said below, a deep level stays put while those edges move, so its depth changes by that edge's shift.", "The defect's levels aren't settled, since at a charge of 0 a run didn't finish or didn't settle.", "The study goes on without counting those runs of the defect, so none of the numbers below is settled. As the Fermi level rises through the gap, the defect's charge goes from +2 to +1, then 0, then −1, then −3. (+2/+1) lies 0.60 eV above the valence-band top and 4.06 eV below the conduction-band bottom. (+1/0) lies 1.32 eV above the valence-band top and 3.33 eV below the conduction-band bottom. (0/−1) lies 2.46 eV above the valence-band top and 2.20 eV below the conduction-band bottom. (−1/−3) lies 3.50 eV above the valence-band top and 1.16 eV below the conduction-band bottom. It takes more than one electron at once (negative U), and there the charge −2 lies 0.20 eV higher with its hole self-trapped (and its self-interaction taken out).", "At a charge of −3, its 3 nearest O (at first 1.35 to 1.45 Å away) move about 0.45 Å outwards. At a charge of −1, its 3 nearest O (at first 1.35 to 1.45 Å away) move by up to 0.4 Å outwards and 0.1 Å inwards, and two O have formed a bond of 1.50 Å. At a charge of 0, with one unpaired electron and 96% of the atoms' spin on two O, its 3 nearest O (at first 1.35 to 1.45 Å away) move by up to 0.3 Å outwards and 0.2 Å inwards, and two O have formed a bond of 1.33 Å. At a charge of +1, one O atom nearby moves 1.0 Å towards the site, and then has 2 O at 1.43 to 1.46 Å. At a charge of +2, with one unpaired electron and 68% of the atoms' spin on two O, one O atom nearby moves 1.1 Å, into the empty site, and then has 2 O at 1.34 to 1.39 Å.", "Formation energy, not settled: 2.81 eV with the Fermi level in mid-gap (0.88 eV at the valence-band top and −1.72 eV at the conduction-band bottom), under the conditions of growth that favour the defect most, with a chemical potential, counted from the element at 0 K, of −5.38 eV for B, in equilibrium with O₂ gas at 1000 K and 1 bar, solid Ba₃(BO₃)₂ from our own calculations and solid Ba₃TeO₆ (structure by analogy). Under the conditions that favour it least, it costs 1.29 eV more. Where the energy is below zero, the defect would form until it had moved the Fermi level.", "At a charge of −1 the defect can capture a hole from the valence-band top, which frees 2.46 eV. Its luminescence isn't settled, since its levels aren't, so these numbers are only for information. The atoms then move, by 3.9 amu^½ Å in mass-weighted distance, and give 1.27 eV to phonons, so the emission peaks at 1.19 eV. Of that relaxation, 0.37 eV is the correction for the cell's size, mostly for the ions' polarisation beyond it. The motion and its forces are only those within the cell. By the forces that set off that motion, the phonons' mean energy is 61 meV, and so the Huang–Rhys factor is 21. That makes the band 0.66 eV wide at half its height in the cold, and 0.72 eV at 300 K. The two states' parabolas cross 0.28 eV up, which is the classical barrier to capture without light. Any error in HSE06's gap passes into these energies.", "At a charge of +3, +1, 0 and −1 at least one starting structure didn't settle, or rearranged the whole cell, and is left out. At a charge of −1 or above, the vacancy's holes can bond the anions around it in many ways. So further starting structures brought those anions together, or moved one towards the empty site. The most promising new structures, if any, were also relaxed in r²SCAN, and count where it finds them clearly lower. A still lower one isn't ruled out."], "on_the_method": {"known_error": "This sort of defect wasn't checked systematically, but donors' levels deeper than 0.1 eV were 0.4 eV from measured ones on average, and anion vacancies' 0.6 eV; formation energies were 0.5 eV off for Schottky and Frenkel pairs, nearly all in halides, and a like calculation of neutral oxygen vacancies was 0.8 eV off."}}, "run_times": {"this_property": ["Our DFT code, r²SCAN single point (48 atoms, 3×3×3 k-mesh): 17 s on 4 vCPUs (Intel Xeon).", "Our DFT code, HSE06 single point (48 atoms, 8 k-points): 2.1 min on 16 vCPUs (AMD EPYC).", "Our DFT code, r²SCAN single point with band energies (48 atoms, 32 k-points, bands at 4 k-points): 10 s on 16 vCPUs (AMD EPYC).", "Our DFT code, r²SCAN DFPT Γ-point phonons, permittivity and Born charges with their ground state (48 atoms, 3×3×3 k-mesh, further k-points of its own for the field's response): 2.0 min on 16 vCPUs (AMD EPYC).", "pydefect, finite-size charge corrections, 42 runs: 2 to 6 s each on 4 vCPUs, summing to 2.1 min.", "Its runs, timed or not, include those on the perfect crystal, and any on an element, but not those behind its hull of competing phases."]}}